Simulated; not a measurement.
{"step": "Al(CH3CH(CH2)CH3)3* → Al(CH3CH(CH2)CH3)2* + CH3CH(CH2)CH3*", "covered_by": "Al*, 20 in the cell, or 12.2 a nm²", "abbreviations": {"CH3CH(CH2)CH3": "isobutyl, C4H9"}, "face": "NiAl(110)", "about": "Part of a network of reactions for the thermal atomic layer deposition of NiAl on itself. The slab was cut from the crystal at rev-vdW-DF2's lattice (a = 2.881 Å), and is 6.2 Å thick, with its lowest 50% of atoms held and Al and Ni outermost. In rev-vdW-DF2 it had the lowest surface energy of 8 endings of 5 low-index faces that aren't polar, each in its smallest cell, at chemical potentials midway between those of the film's equilibria with its two neighbouring solids. In rev-vdW-DF2's tests of this slab with Cl, CO and an adatom, a finer k-mesh than the energies' moved an energy of adsorption by up to 0.02 eV (1.2%), a wider cell (where the site was the same) by 0.01 eV (1.1%), and more held layers by 0.04 eV (2.9%), where the percentages are of those energies' mean size.", "method": "Plane-wave PAW DFT in our DFT code. rev-vdW-DF2 made the structures and vibrations, from starts that learned potentials proposed, and r²SCAN+rVV10, optB88-vdW and RPBE are single points on those structures. optB88-vdW is close kin to rev-vdW-DF2, so their agreement shows little. RPBE has no dispersion, so it binds large fragments too weakly, to the slab and to each other. A star marks what is adsorbed. Energies are electronic, with no zero-point energy unless they say so. PET-MAD ran with D3 dispersion. The slab is Al56Ni56, with its lowest 56 atoms held, in a cell of 1.64 nm² by 27.5 Å, with a dipole correction. Its k-mesh is 2×2 shifted for structures and 3×3 for energies, which are extrapolated from a Gaussian smearing of 0.2 eV. Each energy had a search for lower electronic states. rev-vdW-DF2's also tested for a magnet, and the other methods have spin only where it found one. In a bond or a structure the slab's atoms are marked (s) and the layer's (l), and z is from the slab's highest atom under the layer alone. Atoms count as bonded within 1.22 times the sum of their covalent radii plus 0.1 Å, and hollows of different stacking aren't told apart. Wavenumbers are with the slab held still, so by the reduced mass the stretch of a bond to one of its atoms is too low, by up to about half where that atom is much the lighter. The layer is held still too, so the stretch of a heavy atom's bond to one of its light atoms can be several times too low. The layer serves as the surface. Its atoms stay near their places in the lowest arrangement found in which all touch the slab, and none of the slab's moves by over about 1.8 Å. Each energy is taken against that layer alone. Whatever the equation names is added to the whole layer. Whether such a layer would form, or last at a process's temperature, isn't tested here. Each reactant and product is at its lowest found, in a cell of its own with the whole layer.", "the_layer_alone_in_rev-vdW-DF2": {"copies_by_their_bonds": {"Al to 1 Al and 2 Ni": 10, "Al to 2 Al and 1 Ni": 6, "Al to 2 Al and 2 Ni": 4}, "contacts_of_bonding_length_between_copies": {"Al–Al": 47}}, "search": "The learned potential PET-MAD began 18 scans and 40 guesses with the bonds half made, and refined the lowest. DFT tried 4 of its lowest paths, and a lower one may exist. Moves between sites are taken to be faster than the step.", "known_errors": ["Against 15 barriers of small molecules on Ru, Rh, Ir and NiAl, derived from measurements (three are those of functionals that match molecular beams, one of them RPBE), the mean absolute error was 0.41 eV (46% of the mean size) in rev-vdW-DF2, 0.50 (55%) in r²SCAN+rVV10, 0.35 (39%) in optB88-vdW and 0.16 (18%) in RPBE. On average rev-vdW-DF2 put the 7 from the gas 0.56 eV (77%) too low, the 5 splittings on the surface 0.29 eV (31%) too low and the 3 recombinations 0.28 eV (22%) too high. In rev-vdW-DF2, 29 differences between them of over 0.2 eV (0.87 on average) were 58% off, and 86% had the right sign. So rev-vdW-DF2 missed our pass mark (0.2 eV and 25%, with differences under 50% off and 85% right in sign). RPBE met it. Trends between faces are barely tested. No measured case had a halogen, a precursor or a large ligand, or was on Mo or a silicide.", "In all 26 whole reactions that were checked against tabulated enthalpies (of metal halides, carbonyls and RuO₄), all four methods put the way from the gaseous precursor to the film too far uphill, by a mean 1.6 to 1.9 eV a molecule (47% to 57% of the mean size). Their spread doesn't show this error, and how it's shared among the steps is unknown.", "That check is of clean faces. Among spectators only two values were checked, water's binding among O on Ru and CO's barrier to burning among O on Rh (with 0.44 of a layer, against the measured 0.5), and the mean absolute error was 0.18 eV (20% of the mean size) in rev-vdW-DF2, 0.33 (37%) in r²SCAN+rVV10, 0.18 (21%) in optB88-vdW and 0.27 (30%) in RPBE. These are too few for a pass.", "A lower arrangement may exist. A fragment that is no step's reactant has seldom had such a start.", "Of 161 random states and tops on covered faces, a search twice as long from another seed found one lower by over 0.1 eV for 29 (18%), by 1.12 eV at most, and only a higher one for 25. It found one for 1 of the 2 that had none.", "In 14 random cases with no spin in the narrower cells, VASP's r²SCAN+rVV10 gave the saddles' heights over their two ends within 0.008 eV of this program's on average (1.0% of their mean size), and 0.04 eV at worst."], "outcome": "The top is a saddle that was converged on DFT's forces, with a negative curvature along its mode. DFT relaxations from its two sides gave the structures before and after it. Those could stop at 0.05 eV/Å, so either may be a shelf and no true minimum.", "top_above_the_reactants_eV": {"covered": {"rev-vdW-DF2": 0.03, "r²SCAN+rVV10": 0.04, "optB88-vdW": 0.03, "RPBE": 0.04, "range": "0.01 eV, of values near zero (0.01 eV without RPBE)"}, "clean": {"rev-vdW-DF2": 0.08, "r²SCAN+rVV10": 0.05, "optB88-vdW": 0.13, "RPBE": 0.24}}, "top_above_the_free_molecule_eV": {"covered": {"rev-vdW-DF2": -1.11, "r²SCAN+rVV10": -1.22, "optB88-vdW": -1.25, "RPBE": 0.5, "range": "1.75 eV, 172% of their mean size (0.14 eV without RPBE)", "signs": "differ, but only by RPBE's"}, "clean": {"rev-vdW-DF2": -1.17, "r²SCAN+rVV10": -1.33, "optB88-vdW": -1.23, "RPBE": 0.86}}, "rise_of_the_top_from_the_clean_face_eV": {"rev-vdW-DF2": 0.05, "r²SCAN+rVV10": 0.11, "optB88-vdW": -0.02, "RPBE": -0.36, "range": "0.47 eV, 348% of their mean size (0.13 eV without RPBE)", "signs": "differ, but only by RPBE's"}, "rates": {"about": "By transition-state theory, at kT/h over the highest in free energy of the top and the two sides, with no tunnelling, diffusion or count of equivalent paths. Where two fragments meet, a constant is per site, and is to be multiplied by both coverages. The adsorbate's atoms vibrate harmonically on a rigid slab, with imaginary modes and those under 50 cm⁻¹ raised to that, which understates the entropy of what is loosely bound. They leave out the layer's own vibrations and the entropy of its arrangements. The products apart have no energy here, so no rise to them is counted.", "°C": [200, 300, 400], "forward": {"rev-vdW-DF2_zero_point_change_to_the_top_eV": -0.02, "rev-vdW-DF2_prefactor_over_the_top_at_300_°C_per_s": "5.5e+12", "log10_rate_constant_per_s": {"rev-vdW-DF2": [12.5, 12.6, 12.6], "r²SCAN+rVV10": [12.5, 12.5, 12.6], "optB88-vdW": [12.6, 12.6, 12.7], "RPBE": [12.5, 12.6, 12.6], "range": [0.1, 0.1, 0.1], "range_without_RPBE": [0.1, 0.1, 0.1]}}, "from_the_gas": {"about": "Of an ideal gas that is trapped at every collision, and then either leaves or takes this step, on 15 sites a nm².", "collisions_per_site_and_s_at_10_Pa": [5700.0, 5200.0, 4800.0], "log10_chance_per_collision": {"rev-vdW-DF2": [0.0, 0.0, 0.0], "r²SCAN+rVV10": [0.0, 0.0, 0.0], "optB88-vdW": [0.0, 0.0, 0.0], "RPBE": [-12.2, -11.1, -10.3], "range": [12.2, 11.1, 10.3], "range_without_RPBE": [0.0, 0.0, 0.0]}}}, "in_rev-vdW-DF2": {"apart": {"Al(CH3CH(CH2)CH3)3*": "Al to 2 Al; C to 1 Al"}, "along_the_path": {"before": {"eV_against_the_top_on_the_structures_mesh": -0.03, "parting_Al1–C28_Å": 2.28, "bonded": "Al to 2 Al; C to 1 Al"}, "top": {"eV_against_the_top_on_the_structures_mesh": 0.0, "parting_Al1–C28_Å": 2.7, "bonded": "Al to 2 Al; C to 1 Al"}, "after": {"eV_against_the_top_on_the_structures_mesh": -0.36, "parting_Al1–C28_Å": 5.76, "bonded": "Al to 2 Al; C to 1 Al"}}, "at_the_top": {"bonds_to_the_slab_Å": {"Al1–Al(l)": [2.74, 2.83], "C28–Al(l)": [2.1]}, "own_bonds_Å": {"Al1–C2": 2.0, "C2–C5": 1.54, "C5–C7": 1.53, "C5–C11": 1.53, "Al1–C15": 2.0, "C15–C18": 1.54, "C18–C20": 1.53, "C18–C24": 1.53, "C28–C31": 1.54, "C31–C33": 1.52, "C31–C37": 1.54}, "bader_charge_e": -0.54, "bader_charges_e": {"Al1": 1.71, "C2": -0.67, "C5": 0.09, "C7": 0.03, "C11": 0.02, "C15": -0.67, "C18": 0.09, "C20": 0.01, "C24": 0.02, "C28": -0.76, "C31": 0.08, "C33": 0.01, "C37": 0.02}, "work_function_eV": {"the_layer_alone": 4.48, "with_it": 4.18}, "wavenumbers_cm-1": "60i 28 39 43 56 59 64 67 79 80 99 106 119 128 138 148 186 214 235 241 241 248 271 279 281 323 333 358 368 385 394 401 413 494 574 580 617 644 658 799 809 810 894 898 899 921 923 927 938 941 945 988 989 999 1039 1046 1053 1141 1143 1143 1146 1151 1161 1184 1186 1192 1285 1292 1301 1304 1312 1312 1339 1344 1345 1346 1360 1362 1367 1373 1379 1419 1422 1430 1433 1434 1438 1442 1444 1446 1448 1449 1455 2783 2864 2874 2896 2903 2907 2909 2911 2914 2917 2919 2924 2925 2931 2946 2959 2974 2980 2985 2985 2986 2991 2992 2996 2997 3000 3001", "structure_Å": "Al1 0.00 0.00 4.26; C2 -1.56 -0.80 5.23; H3 -2.45 -0.46 4.67; H4 -1.56 -1.90 5.09; C5 -1.78 -0.49 6.72; H6 -1.73 0.61 6.87; C7 -3.17 -0.95 7.16; H8 -3.28 -2.04 7.03; H9 -3.36 -0.71 8.22; H10 -3.96 -0.46 6.56; C11 -0.71 -1.13 7.61; H12 0.30 -0.77 7.37; H13 -0.71 -2.23 7.48; H14 -0.90 -0.92 8.67; C15 1.38 1.11 5.18; H16 2.17 0.48 5.62; H17 1.90 1.70 4.39; C18 0.86 2.09 6.25; H19 0.45 1.49 7.09; C20 -0.26 2.99 5.73; H21 -0.64 3.66 6.52; H22 -1.12 2.42 5.35; H23 0.10 3.62 4.90; C24 2.00 2.94 6.81; H25 2.44 3.56 6.01; H26 2.81 2.31 7.22; H27 1.66 3.61 7.61; C28 1.12 -2.41 3.75; H29 1.62 -3.18 3.12; H30 0.11 -2.84 3.93; C31 1.88 -2.38 5.09; H32 1.42 -1.64 5.76; C33 3.35 -2.02 4.93; H34 3.49 -1.03 4.48; H35 3.87 -2.03 5.90; H36 3.86 -2.75 4.27; C37 1.74 -3.75 5.77; H38 2.20 -4.54 5.15; H39 2.23 -3.76 6.75; H40 0.68 -4.02 5.92; Al(l) 0.97 -1.33 1.95; Al(l) -0.70 1.26 1.93"}}, "notes": ["In RPBE the reactant lies above the free molecule at this structure, so barriers and rates from that state mean little there."], "doubts": ["Some of these results are doubtful; see the notes after them."], "notes_on_the_results": {"doubts": ["In rev-vdW-DF2 3 of 5 starts of Al(CH3CH(CH2)CH3)3* on the clean face didn't stay as they were. The lowest of those became Al(CH3CH(CH2)CH3)2* + CH3CH(CH2)CH3*, 0.05 eV below the given state, which may be short-lived."]}, "run_times": ["a search for a fragment's layers with the learned potential PET-MAD (146 atoms): 3,855 s on 16 vCPUs (AMD EPYC).", "anneals by molecular dynamics, and relaxations with a learned potential, and not DFT (132 atoms): 59 s on one shared H100.", "relaxations with a learned potential, and not DFT (132 atoms): 1 s on one shared H100.", "rev-vdW-DF2 relaxation of a slab in our DFT code, 4 runs (132 atoms): 71 to 96 s each on 16 vCPUs (AMD EPYC).", "rev-vdW-DF2 single point on a slab in our DFT code, with a search for lower electronic states, 4 runs (132 to 172 atoms): 49 to 807 s each on 16 vCPUs (AMD EPYC, Intel Xeon).", "a search for a fragment's poses with the learned potential PET-MAD (172 atoms): 3,760 s on 16 vCPUs (Intel Xeon).", "a search for a step's saddles with the learned potential PET-MAD (172 atoms): 2,745 s on 16 vCPUs (Intel Xeon).", "rev-vdW-DF2 search for a saddle and its ends in our DFT code, with the learned potential PET-MAD choosing the steps (172 atoms): 4,311 s on 16 vCPUs (Intel Xeon).", "r²SCAN+rVV10 single point on a slab in our DFT code, with a search for lower electronic states, 2 runs (132 to 172 atoms): 314 to 943 s each on 16 vCPUs (AMD EPYC, Intel Xeon).", "optB88-vdW single point on a slab in our DFT code, with a search for lower electronic states, 2 runs (132 to 172 atoms): 141 to 148 s each on 16 vCPUs (AMD EPYC, Intel Xeon).", "RPBE single point on a slab in our DFT code, with a search for lower electronic states, 2 runs (132 to 172 atoms): 79 to 125 s each on 16 vCPUs (AMD EPYC, Intel Xeon).", "rev-vdW-DF2 force constants of an adsorbate by finite differences in our DFT code, 7 runs (172 atoms): 1,063 to 3,681 s each on 16 vCPUs (AMD EPYC, Intel Xeon)."]}